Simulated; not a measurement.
{"formula": "Mn(AsF6)2", "space_group": "I-42d", "property": "magnetocrystalline anisotropy and orbital moments", "method": {"name": "r²SCAN with spin–orbit coupling, in the projected form, by second variation, without the spins' canting", "program": "dft", "known_error": "On insulators with first-row d³ or high-spin d⁵ ions in our tests, it missed the measured anisotropy by up to 0.35 meV per magnetic atom. On eight of those in the DFT code, second variation missed by up to 0.13 meV, which was half of that crystal's measured value, and gave the wrong sign for one with a tiny anisotropy. r²SCAN has no unique form for spins that can tilt. On 60 random magnets with small cells, in the DFT code but with older PAW data and coarser k-meshes, the spin–orbit part in its multicollinear form, which we trust less, differed from the projected form's by a median of 21%, and had the other sign for 6."}, "notes": ["These values belong to the calculated collinear order, which may well not be the real one, and another order would have others.", "In the calculated order, spins are opposed in all of the Mn–Mn pairs at 5.36 Å and in none at 7.50 Å. The real crystal's pattern can be another.", "Spin–orbit coupling is added to the collinear state by second variation. In r²SCAN the spin moments within atomic spheres are Mn ±4.32 μB. This calculation leaves out the U, so its moments and gap differ from the ground state's. Without spin–orbit coupling, and on a rough k-mesh, the gap is about 4.0 eV.", "The anisotropy is for 0 K, and includes the dipolar energy.", "The remaining notes are on the crystal's structure and ground state.", "In our tests on five chlorides and bromides, the gap in r²SCAN with a U was up to 1.5 eV too narrow. We have tested no fluoride, whose gap may be several eV too narrow.", "r²SCAN+U can choose the wrong magnetic order, or give one to a crystal that really has none."], "caution": "Some of these results are doubtful; see the notes after them.", "structure": {"cell": {"a": 7.496, "c": 15.316}, "sites": [["Mn", "4a", 0, 0, 0], ["As", "8c", 0, 0, 0.2185], ["F", "16e", 0.0405, 0.1514, 0.8672], ["F", "16e", 0.0445, 0.1605, 0.7068], ["F", "16e", 0.0634, 0.2287, 0.2158]], "relaxed_in": "r²SCAN+U (U = 1.7 eV on Mn)", "starting_structure": "a measured one from the Crystallography Open Database"}, "values": {"anisotropy_constant_MJ_per_m3": -0.016, "anisotropy_energy_meV_per_magnetic_atom": -0.022, "easy_plane_at_right_angles_to": "c", "direction_is_clear_of_the_known_error": false}, "ground_state": {"method": "r²SCAN+U", "program": "dft", "energy_above_hull_meV_per_atom": 0, "magnetic_order": "antiferromagnetic", "kind_of_order_is_decided_in_this_method": false}, "notes_on_the_results": {"notes": ["The spins come out lying in the plane at right angles to c. Along c they cost 0.0218 meV per magnetic atom more, so K = −0.0162 MJ/m³. K is less than semilocal functionals usually miss by in an insulator, so which direction is easier isn't settled.", "In meV per magnetic atom, the energy along a less that along c is made of −0.0037 from spin–orbit coupling in second variation and −0.0181 from the dipolar fields between the atoms (without a sample's shape). Half the change in each element's spin–orbit energy is Mn −0.0048, As −0.0012, F +0.0023. That splits what two elements cause together equally between them, and would add up to the first part if second order were exact.", "Orbital moments projected on orthogonalised (Löwdin) atomic orbitals are all under 0.002 μB.", "The dipolar part is summed over the spin density of the run without spin–orbit coupling. It leaves out each atom's field on itself, taking an atom to be all the points that lie nearest to it. With touching spheres as the atoms, it would be −0.0136 meV per magnetic atom, in place of −0.0181.", "In its projected form, r²SCAN sees the spin density only along the direction that is being tested, so a tilt of the spins away from that direction has no exchange field. Symmetry lets the spins cant when they lie along some of these directions. The projected form leaves out the energy of that canting, which can exceed the whole anisotropy, and reverse its sign. Second variation in the multicollinear form, which includes canting but can also give an ion a false anisotropy, above all one of spin ½, would make the whole energy along a less that along c −0.0357 meV per magnetic atom, in place of −0.0218.", "The finest k-mesh has 216 points, with a smearing of 0.05 eV. The directions are compared by their free energies at that smearing. The PAW data and the cutoff, of 627 eV, are the defaults of the DFT code.", "The remaining notes are on the crystal's structure and ground state.", "The magnetic order is undecided, since the lowest states are too close to rank with confidence.", "The gap depends on the order: in r²SCAN+U and on the same k-points, another state, with a net moment of 5.0 μB per formula unit, has a gap that is 0.16 eV narrower."]}, "run_times": {"this_property": ["r²SCAN single point (30 atoms, 3×3×3 k-mesh, spin-polarised): 22 s on 8 vCPUs (Intel Xeon).", "NumPy and SciPy, dipolar sum over the spin density: 27 s on 8 vCPUs (Intel Xeon).", "r²SCAN single point with force-theorem magnetic anisotropy, continued from the converged state, 2 runs (30 atoms, 3×3×3 k-mesh, 6×6×6 k-mesh for the non-self-consistent bands, spin-polarised): 3.1 to 3.4 min each on 8 vCPUs (Intel Xeon).", "Together these used 59 vCPU-minutes."]}}